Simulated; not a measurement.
{"title": "B(C₂H₅)₂* → BH(C₂H₅)* + C₂H₄(g), at the two atoms of one dimer (Si–B(C₂H₅)₂ and Si–H) on otherwise H-covered Si(001)-2×1", "sort": "β-hydride elimination", "process": "epitaxy on Si from the vapour, or its doping, pretreatment or contamination", "equation": "B(C₂H₅)₂* → BH(C₂H₅)* + C₂H₄(g)", "surface": "H-covered Si(001)-2×1: rows of dimers, eight to a cell. Each dangling bond bears H, except at the reacting site. The site is the two atoms of one dimer (Si and Si), of which the first bears B(C₂H₅)₂ and the second H. In the equation, * marks a group on the surface.", "series": [{"series": "β-hydride elimination, as the reaction changes (crystal: Si; face: (001)-2×1; cover of the other sites: H; site: the two atoms of one dimer; other atom's group: H)", "what_changes": "the reaction", "here": "B(C₂H₅)₂* → BH(C₂H₅)* + C₂H₄(g), at the two atoms of one dimer (Si–B(C₂H₅)₂ and Si–H)"}, {"series": "β-hydride elimination, as the crystal changes (reaction: B(C₂H₅)₂* → BH(C₂H₅)* + C₂H₄(g); face: (001)-2×1; cover of the other sites: H; site: the two atoms of one dimer; other atom's group: H)", "what_changes": "the crystal", "here": "Si, at the two atoms of one dimer (Si–B(C₂H₅)₂ and Si–H)"}, {"series": "β-hydride elimination, as the top layers change (reaction: B(C₂H₅)₂* → BH(C₂H₅)* + C₂H₄(g); crystal: Si; face: (001)-2×1; cover of the other sites: H; site: the two atoms of one dimer; other atom's group: H)", "what_changes": "the top layers", "here": "the crystal's own, at the two atoms of one dimer (Si–B(C₂H₅)₂ and Si–H)"}], "method": {"slab": "The slab has 7 atomic layers, and was built at the bulk's r²SCAN+rVV10 lattice constants. Its lowest two layers are held, as is the underside's ending of H. The top's reconstruction and cover were chosen, and weren't tested against others. For this record DFT relaxed all but the 64 held atoms of the slab's 174 (BSi₁₁₂C₄H₅₇), in a periodic cell of 15.37 by 15.37 Å at 90° (2.36 nm²) that is 27.5 Å high. Any DFT that went into making the slab beforehand, as for its lattice constants, was done in our DFT code, another plane-wave PAW code.", "dft": "Plane-wave PAW DFT in VASP 6.6.1, with a cutoff of 500 eV, the single k-point (0.25, 0.25), Gaussian smearing of 0.02 eV and a dipole correction. Each gas is one molecule in a box, at the same cutoff. The PAW datasets are VASP's B_GW, C_GW_new, H_GW and Si, whose projectors are applied in real space on slabs. Structures were converged on r²SCAN+rVV10's own forces, to 0.03 eV/Å unless a doubt says otherwise, by our optimiser, in which a learned potential only chooses the next point. Each energy is then a single point from a fresh start, with its total moment held at a whole number. Where a closed shell on a slab had orbitals that polarise easily, or a narrow gap, a start with opposed moments was tried too, and a triplet if that won, if the gap was narrow or, in r²SCAN+rVV10, if one atom had filled and empty levels close together. A molecule with a small gap was tried at other total moments. Other methods began from r²SCAN+rVV10's moments, and on a slab kept an open shell's total. The lowest state is given, and that search can miss a lower one. The values in HSE06-D3(BJ), rev-vdW-DF2 and RPBE are such single points on r²SCAN+rVV10's structures, and not those methods' own minima or saddles. RPBE has no dispersion term, so can put a state that dispersion binds, as it does a large adsorbed molecule, far too high. Short launches in RPBE start each run, seed its spins, and print the charges of r²SCAN+rVV10's orbitals, which they then hold still. Their energies and forces, of which VASP can warn, aren't used.", "search": "Paths were searched with the potential PET-MAD (PET-MAD-S 1.6, learned from r²SCAN without spin), with D3(BJ) added. From 2 choices of reacting atoms it relaxed 112 poses with the bonds half made, tried to climb from 16 of them to saddles, and drove the bonds from 10 other starts, and found 15 paths, repeats included. 3 of the lowest paths were then tried in DFT. The record gives one that runs downhill from the gas if there is one, and otherwise the lowest, preferring those without side reactions. A lower path, or another reaction altogether, may exist.", "clusters": "A value “on a cluster” is the slab's in HSE06-D3(BJ), plus the named method's less HSE06-D3(BJ)'s on C3H11BSi, which is cut from each structure around the reacting atoms, with H on its 4 cut bonds. A gas is its own cluster. Those runs are PySCF's, all-electron and scalar-relativistic (X2C), with density fitting and no counterpoise correction. The functionals are in x2c-TZVPPall with added diffuse functions, and the VV10 and rVV10 terms are evaluated on densities that were converged without them. CCSD(T) is on restricted Hartree–Fock orbitals in x2c-TZVPPall, with a frozen core, and without the empty natural orbitals that MP2 and HSE06 hardly fill. MP2 adds those orbitals and the step to x2c-QZVPPall with diffuse functions, without extrapolating. Whatever the cluster leaves out, such as most of a molecule's binding by dispersion, stays the hybrid's. As a test of the cut, the change from r²SCAN+rVV10 to HSE06-D3(BJ) in the reaction energy differs by 0.00 eV between cluster and slab, or 0% of that value. In six other cases, ωB97M-V's values on a cluster lay a mean 0.07 eV (6%) from its values on the whole slab in our DFT code, mostly binding more, and 0.19 eV (25%) for one adsorption.", "zero_point_terms": "They are harmonic, from the vibrations of 12 atoms at and around the reacting bonds, with all the others held. Each is for r²SCAN+rVV10's own states, and needn't suit a method whose value is between others. DFT's are from central differences of 0.03 Å, which soften the turning of an X–H, so that a free H₂'s or HF's reads up to about 200i cm⁻¹. "}, "known_errors": ["Too few measurements were found to check this sort of step. Against 2 barriers to ethylene's leaving from ethyl groups on Si(001), with and without Ge, with zero-point terms added and the lowest of our mechanisms for each, r²SCAN+rVV10 was off by 0.06 eV on average (3% of their mean size), and too high in 1. On the same structures the error was 0.17 eV (9%) in HSE06-D3(BJ), 0.16 eV (8%) in rev-vdW-DF2, 0.59 eV (31%) in RPBE. Both references rest on desorption peaks with an assumed prefactor, and are uncertain by about 15%. These checks, and any counts of repeated searches, are from calculations in our DFT code, another code. On our DFT code's structures for 81 cases, VASP's barriers and energies differed from that code's by a mean 0.016 eV in r²SCAN+rVV10 (1.4% of their mean size), by 0.009 eV or less in HSE06-D3(BJ) and RPBE (under 1%), and by 0.031 eV in rev-vdW-DF2 (3%). In the 38 quickest of 64 cases that were repeated whole, r²SCAN+rVV10's values differed by a median 0.013 eV (1%). But three of those searches ended with another path or site, and had values up to fourfold, or 1.5 eV, apart.", "In 94 random steps of this kind, a second search with two to four times the tries found a path more than 0.1 eV lower, or one with no barrier, in 6, where barriers averaged 1.0 eV. Six slower ones hadn't ended, and neither search can find a mechanism that wasn't among its routes.", "In our DFT code, a finer k-mesh moved barriers and reaction energies by under 0.01 eV on average (under 1%), and by 0.17 eV at most.", "Energies are electronic ones, extrapolated to no smearing, with no zero-point, thermal or entropy terms and no spin–orbit coupling. They hold for this slab and coverage, and the slab's size wasn't varied for this case."], "doubts": ["Some of these results are doubtful; see the notes after them."], "reacting_bonds": {"site_and_mechanism": "the group's β H atom goes to the B atom that bore the alkyl", "bonds_to_form": ["H171–B160"], "bonds_to_break": ["C169–H171", "B160–C168"], "bonds_free_to_break_or_stay": ["B160–C169"]}, "outcome": "No saddle was found. The atoms were dragged into the product's bonding, and fell out of it when they were let go. So as far as it was followed, the step needs only the rise to the products apart. The rest of the way to the gas wasn't calculated.", "values": [{"quantity": "rise with no saddle", "definition": "The energy of the products apart less that of the surface before the step. r²SCAN+rVV10 found no saddle on the way. The other methods didn't test for one.", "eV": {"r²SCAN+rVV10": 1.71, "CCSD(T) on a cluster": 1.59, "HSE06-D3(BJ)": 1.77, "rev-vdW-DF2": 1.59, "RPBE": 1.12, "ωB97M-V on a cluster": 1.64}, "agreement": "The slab's 3 methods with dispersion span 0.18 eV, or 11% of r²SCAN+rVV10's value.", "zero_point_term_to_add_eV": {"r²SCAN+rVV10": -0.19}}, {"quantity": "reaction energy", "definition": "The energy of the products apart less that of the surface before the step. It's negative where the step releases energy. The surface after was relaxed from this path's end, and may not be in its lowest form.", "eV": {"r²SCAN+rVV10": 1.71, "CCSD(T) on a cluster": 1.59, "HSE06-D3(BJ)": 1.77, "rev-vdW-DF2": 1.59, "RPBE": 1.12, "ωB97M-V on a cluster": 1.64}, "agreement": "The slab's 3 methods with dispersion agree on the sign, and span 0.18 eV, or 11% of r²SCAN+rVV10's value. RPBE, without dispersion, has the same sign as r²SCAN+rVV10.", "zero_point_term_to_add_eV": {"r²SCAN+rVV10": -0.19}}], "notes": ["HSE06-D3(BJ)'s exact exchange is on VASP's coarser grid (PRECFOCK = Fast). "], "states": {"about": "All of these are r²SCAN+rVV10's, unless a key names another method. An atom's number is its place in the cell, and a bonded neighbour is any atom within about 1.3 times the sum of the covalent radii, which at a saddle can be a mere contact. Energies count from the surface before the step, with any arriving gas far away. Stiff vibrations are the harmonic ones above 1300 cm⁻¹, of the atoms around the reacting bonds alone. A slab's gap and edges are those of the whole thin slab at its k-points, surface states and underside included, so they aren't the material's own. Those points omit Γ, so they can overstate even the slab's gap, and serve only to compare states. Where a molecule has no bound empty level, its LUMO is a state of its box. The dipole is the whole cell's, and is positive where its positive end is on top. Bader's charges are left out where their basins were doubtful, and on a slab with covalent bonds between like atoms, where their signs can mislead. Hirshfeld's are on another scale, and are usually several times smaller. ", "in_order": [{"state": "the surface before the step", "is": "a minimum", "energy_eV": 0.0, "lengths_Å": {"H171–B160": 2.73, "C169–H171": 1.1, "B160–C168": 1.56, "B160–C169": 2.48}, "bonded_neighbours_Å": {"B160": "C161 1.56, C168 1.56, Si11 2.03", "C168": "H174 1.10, H173 1.10, C169 1.55, B160 1.56", "C169": "H170 1.09, H172 1.09, H171 1.10, C168 1.55", "H171": "C169 1.10"}, "hirshfeld_charges_e": {"B160": 0.11, "C168": -0.14, "C169": -0.1, "H171": 0.03}, "gap_eV": {"r²SCAN+rVV10": 1.97, "HSE06-D3(BJ)": 2.4}, "band_edges_from_the_vacuum_eV": {"r²SCAN+rVV10": {"highest_filled": -5.2, "lowest_empty": -3.23}, "HSE06-D3(BJ)": {"highest_filled": -5.45, "lowest_empty": -3.05}}, "dipole_e_Å": 0.44}, {"state": "the path's start", "is": "a minimum", "energy_eV": 0.0, "lengths_Å": {"H171–B160": 2.72, "C169–H171": 1.1, "B160–C168": 1.56, "B160–C169": 2.46}}, {"state": "the path's end", "is": "no minimum, but the point to which the atoms were dragged", "energy_eV": 1.6, "lengths_Å": {"H171–B160": 1.2, "C169–H171": 3.62, "B160–C168": 3.79, "B160–C169": 3.97}}, {"state": "the surface after the step", "is": "a minimum", "lengths_Å": {"H171–B160": 1.2}, "stiff_vibrations_per_cm": [1384, 2541, 2891, 3025], "bonded_neighbours_Å": {"B160": "H171 1.20, C161 1.55, Si11 2.01", "H171": "B160 1.20"}, "hirshfeld_charges_e": {"B160": 0.08, "H171": -0.06}, "gap_eV": {"r²SCAN+rVV10": 1.98, "HSE06-D3(BJ)": 2.41}, "band_edges_from_the_vacuum_eV": {"r²SCAN+rVV10": {"highest_filled": -5.28, "lowest_empty": -3.31}, "HSE06-D3(BJ)": {"highest_filled": -5.53, "lowest_empty": -3.12}}, "dipole_e_Å": 0.34}, {"state": "the leaving gas", "is": "a molecule of C₂H₄", "stiff_vibrations_per_cm": [1375, 1463, 1678, 3116, 3130, 3192, 3221], "bonded_neighbours_Å": {"C168": "H173 1.09, H174 1.09, C169 1.33", "C169": "H170 1.08, H172 1.08, C168 1.33"}, "hirshfeld_charges_e": {"C168": -0.09, "C169": -0.09}, "homo_lumo_gap_eV": {"r²SCAN+rVV10": 6.23, "HSE06-D3(BJ)": 7.09}}]}, "structures": {"about": "Positions in Å of the reacting groups and the atoms that hold them, with the vacuum along +z. The slab is periodic in its plane, so two bonded atoms may be printed a cell apart. The minima and saddles are r²SCAN+rVV10's.", "the path's start": "Si11 8.44 7.69 15.05; B160 7.79 7.60 16.97; C161 6.27 7.72 17.31; C168 8.83 7.41 18.13; C169 9.33 8.84 18.44; H170 10.04 8.83 19.27; H171 9.84 9.29 17.58; H172 8.51 9.51 18.72; H173 8.37 6.99 19.03; H174 9.69 6.79 17.87", "the surface after the step": "Si11 8.40 7.67 15.03; B160 7.74 8.11 16.87; C161 6.48 7.56 17.60; H171 8.34 9.02 17.38"}, "notes_on_the_results": {"doubts": ["Another proposed path, which might be lower, came to nothing in DFT. What was to leave only moved into another bond."]}, "run_times": ["relaxations with the learned potential PET-MAD and D3(BJ) (174 atoms): 96 s on 8 vCPUs (AMD EPYC).", "search for the step's paths with the learned potential PET-MAD and D3(BJ) (174 atoms): 4,628 s on 16 vCPUs (AMD EPYC).", "single points of a molecule or a capped cluster in HSE06-D3(BJ), ωB97M-V, r²SCAN+rVV10, in a triple-zeta basis, in PySCF, 3 runs (6 to 16 atoms): 31 to 67 s each on 8 vCPUs (AMD EPYC).", "CCSD(T) of a molecule or a capped cluster in a triple-zeta basis, with MP2 in a quadruple-zeta one, in PySCF, 3 runs (6 to 16 atoms): 14 to 90 s each on 8 vCPUs (AMD EPYC)."]}